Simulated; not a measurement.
{"formula": "CoNi5Cu2", "space_group": "I4/mmm", "property": "altermagnetism and spin splitting", "method": {"name": "r²SCAN", "program": "dft", "known_error": "Its classing of a given order agreed with a second analysis for all 137 antiferromagnets in our tests, so it is as sure as the calculated order and structure."}, "notes": ["These values belong to the calculated collinear order, which may well not be the real one, and another order would have others.", "The remaining notes are on the crystal's structure and ground state.", "r²SCAN puts the magnetic metals Cr, Fe and Co too low in energy beside many of their compounds, so one that has been made can seem unstable, most of all where that element is among its competing phases.", "r²SCAN can give a metal moments that are too large, or that the real one lacks, and can choose the wrong order."], "caution": "The crystal's structure or ground state is in some doubt; see the notes after the results.", "structure": {"cell": {"a": 3.539, "c": 13.783}, "sites": [["Co", "2a", 0, 0, 0], ["Ni", "2b", 0, 0, 0.5], ["Ni", "8g", 0, 0.5, 0.1206], ["Cu", "4e", 0, 0, 0.2502]], "relaxed_in": "r²SCAN", "starting_structure": "a calculated one from the Alexandria database"}, "values": {"is_altermagnet": false, "largest_spin_moment_within_a_sphere_μB": 2.12}, "ground_state": {"method": "r²SCAN", "program": "dft", "energy_above_hull_meV_per_atom": 35, "magnetic_order": "antiferromagnetic", "kind_of_order_is_decided_in_this_method": false}, "notes_on_the_results": {"notes": ["In the calculated order, spins are parallel out to 3.54 Å, and opposed in all of the Ni2–Ni2 pairs at 3.57 Å and in none at 4.16 Å. An element's sites are numbered as they come in the structure. The real crystal's pattern can be another.", "It isn't an altermagnet, since a translation takes one spin's atoms to the other's, which makes the two spins' bands the same at every k-point. None of the orders that were searched is one.", "The remaining notes are on the crystal's structure and ground state.", "The magnetic order is undecided, since the lowest states are too close to rank with confidence."]}}